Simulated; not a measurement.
{"formula": "TbPdTl", "space_group": "P-62m", "property": "electric field gradients and quadrupole couplings", "method": {"name": "r²SCAN", "program": "our DFT code", "known_error": "In our tests on 74 crystals, 83 quadrupole couplings of various elements lay typically 10% from the measured ones, and within 25% four times in five, though small ones can be far off."}, "notes": ["The gradients are for atoms at rest. Vzz is the tensor's principal value of largest size. A coupling is the size of eQVzz/h, for the isotope's tabulated quadrupole moment Q (Stone, IAEA, INDC(NDS)-0833, 2021). A site's number counts its element's sites in the structure's order.", "Spin–orbit coupling is left out, which can move the gradients at and beside Tl. In our tests it moved some heavy elements' by next to nothing, and Bi's in Bi₂Se₃ by over half.", "We haven't compared a gradient at Tl with measurement, so the known error doesn't cover it.", "In our tests on five metals of lanthanides with 4f in the core, each relaxed in both codes, our DFT code's and VASP's gradients at atoms other than the lanthanide and Pt differed by up to a quarter, and small ones and their asymmetries by more.", "Any hyperfine field from the 4f moments of Tb is left out.", "The remaining notes are on the crystal's structure and ground state.", "Tb is calculated as trivalent, with its 4f electrons held in the core, so their moment and levels are left out. Its PAW file is pslibrary's, regenerated with an added f projector that was set by agreement with VASP.", "The ground state's values with spin–orbit coupling are our DFT code's without it, plus the changes that VASP finds in r²SCAN, since our DFT code can't add it with our PAW files that hold 4f electrons in the core."], "caution": "Some of these results are doubtful; see the notes after them.", "structure": {"cell": {"a": 7.806, "c": 3.777}, "sites": [["Tb", "3f", 0.403, 0, 0], ["Pd", "1a", 0, 0, 0], ["Pd", "2d", "1/3", "2/3", 0.5], ["Tl", "3g", 0.7325, 0, 0.5]], "relaxed_in": "r²SCAN", "starting_structure": "a measured one from the Crystallography Open Database"}, "values": {"sites": {"Tb": {"Vzz_1e21_V_per_m2": null}, "Pd1": {"Vzz_1e21_V_per_m2": 3.62, "asymmetry": 0.0, "Vzz_axis": "along c", "isotope": "105Pd", "quadrupole_coupling_size_MHz": 57.8, "highest_NQR_line_MHz": 17.3}, "Pd2": {"Vzz_1e21_V_per_m2": 14.5, "asymmetry": 0.0, "Vzz_axis": "along c", "isotope": "105Pd", "quadrupole_coupling_size_MHz": 232, "highest_NQR_line_MHz": 69.6}, "Tl": {"Vzz_1e21_V_per_m2": -18.5, "asymmetry": 0.28}}}, "ground_state": {"method": "r²SCAN", "program": "our DFT code", "energy_above_hull_meV_per_atom": 0, "magnetic_order_without_4f_moments": "none"}, "notes_on_the_results": {"notes": ["In 10²¹ V/m², Vzz comes out as +4.06 (asymmetry 0.23) at Tb. That isn't given as a value, since the 4f electrons are frozen as a round shell, which leaves out their own gradient.", "By Löwdin's projections, Pd1's d orbitals hold 9.32 electrons, and dxy + dx²−y² − (dxz + dyz)/2 − dz² is +0.02, with z along the axis of Vzz; Pd2's d orbitals hold 9.31 electrons, and dxy + dx²−y² − (dxz + dyz)/2 − dz² is −0.01, with z along the axis of Vzz. These counts move charge from anions to cations, so they compare only between sites with like neighbours, and to about 0.03 electron. A positive imbalance makes Vzz more positive, but uneven p orbitals, which aren't counted, often outweigh it.", "The gradient at Pd1 and Pd2 is what is left of large parts that cancel. In our repeats of gradients over 0.3 × 10²¹ V/m² that passed our other checks, our DFT code's and VASP's sizes differed by over a quarter at 3 of 36 sites of Pd and 12 of 55 of Pt.", "At Tl, a coarser mesh of k-points may change the gradient by up to a quarter, or by 0.04 × 10²¹ V/m² where it is small.", "The remaining notes are on the crystal's structure and ground state.", "Learned potentials relaxed some other structures of this formula and put them higher, and DFT didn't calculate them, so one may still be lower."]}, "run_times": {"this_property": ["Our DFT code, r²SCAN single point with electric field gradients (9 atoms, 2,662 k-points): 28 s on 16 vCPUs (AMD EPYC).", "Our DFT code, r²SCAN single point with electric field gradients (9 atoms, 1,088 k-points): 37 s on 4 vCPUs (AMD EPYC).", "Our DFT code, r²SCAN single point (9 atoms, 637 k-points): 31 s on 4 vCPUs (AMD EPYC).", "Together these used 12 vCPU-minutes."]}}